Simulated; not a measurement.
{"what": "Modifying a surface, as before an etch: O replaced by 2 F, on a rearranged form of amorphous SiO₂ with F", "coverage": "1 exchange in the cell, which is 0.7 per nm²", "series": "The coverage changes, through 1, 2, 3, 4 and 6 in the cell.", "method": "Plane-wave PAW DFT in our DFT code, with a smooth cutoff centred on 570 eV, a Γ-centred 2×2 mesh, a dipole correction, and Gaussian smearing of 0.02 eV, extrapolated to zero. Slabs and gases were relaxed in r²SCAN+rVV10. RPBE, rev-vdW-DF2 and HSE06 are single points on the r²SCAN+rVV10 structures and lattice, and of those only rev-vdW-DF2 has dispersion. The cell keeps the untreated lattice, so a modified layer can be strained. Energies have no zero-point, thermal or spin–orbit terms, and none is a barrier. Each slab's energy had a search for lower electronic states, spin-polarised ones included (a lighter one in HSE06). Each gas is the lowest of a few shapes, in each functional's own lowest spin, which needn't be the measured ground state.", "starting_surface": "F₆H₆O₅₄Si₂₉, over 145.1 Å². The slab was cut from a glass that the learned potential PET-MAD-S 1.6 quenched from the melt, and that r²SCAN+rVV10 relaxed to zero stress. Its lower part is held, and the cut bonds there are capped with H or OH. That potential chose which silanols to condense, and annealed the top, and r²SCAN+rVV10 then chose among several forms. F took the place of every silanol's OH, and one Si bears two. This is one patch of 1.5 nm² of one glass, whose sites differ from each other and from other patches'. It has strained small rings, and hollows about 5 Å deep. Its highest filled level lies at its back. All that, and any count in its name, describes the surface as it was first made. A further search with nothing added, on learned potentials and then in DFT, found a rearranged form, which is the start here. Its energy against the first, in eV a cell, is -1.61 in r²SCAN+rVV10, -1.81 in RPBE and -1.60 in rev-vdW-DF2. Back bonds broken: 3 Si–O. New ones: 3 Si–O. Atoms other than H, N, O, S and halogens that lie over 1.2 Å from the first places that they best match: 5 Si (up to 2.1 Å). Its top, from which heights count, lies 0.7 Å above the first form's. A real surface needn't have this form.", "search": "Basin hopping with short anneals, on the learned potentials PET-MAD-XS and PET-MAD-S (1.6), which have no spin, tried 4,335 structures, with the added atoms on the surface, in its bonds and beneath it. The lowest from a search that began on the surface as it was first made was a start and a candidate too. The surface's own atoms could move, but none was added or lost beyond the exchange, which fixes only the net composition. A structure didn't count if a molecule had come off, if two like added atoms had bonded, if one lay among the held atoms, or if it stood over 6 Å above the starting top. DFT calculated 15 of them and relaxed 3, with PET-MAD-S choosing the optimiser's steps. The lowest in this cell needn't be the real surface's form, nor one that it can reach.", "known_errors": "This surface's values haven't been checked against measurements. On elemental metals, r²SCAN+rVV10 overbound 14 measured adatoms by a mean 12% of their bonds (0.41 eV), and RPBE erred by 5%. Against nine measured enthalpies of reactions among main-group gases, the bare electronic energies were off by a mean 2% (0.16 eV) in r²SCAN+rVV10, 8% in RPBE, 5% in rev-vdW-DF2 and 2% in HSE06. Against four of tungsten's fluorides, which also lack spin–orbit coupling, r²SCAN+rVV10 overbound by a mean 7% (0.9 eV). Removal energies haven't been checked against measurements, and aren't etch rates. They can jump by several eV between coverages, with how well the hole heals. Of about 1,600 whose remaining atoms another calculation also reached, a fifth were over 10% lower with the rest in its lowest known form. RPBE's removal energies can be far below the others'. In one test each on Si, TiN and HfO₂, relaxing the slabs in RPBE at its own volume raised them by 1, 5 and 19% (up to 0.65 eV), which closed under a fifth of that difference. A second search, twice as hard and from another seed, ended over 0.05 eV a cell above or below the first in 3 of 78 plain overlayers, and in 33 of 76 rebuilt layers. Those 33 differed by a median 3% of the mean reaction energy (0.04 eV), and four by over 10%. On the same structures and one k-point, VASP differed from our DFT code by a mean 0.7% in both 173 reaction energies (0.01 eV) and 100 removal energies (0.03 eV). Lower structures can still have been missed. A rebuilt layer's shift of levels depends on the structure that its search ended in, which all the methods share. In 76 such layers a second search moved it by a mean 22% (0.24 eV) in r²SCAN+rVV10, and by up to 2 eV, with a change of sign. It moved 78 plain overlayers' shifts by a mean 4%, and seven of those by 0.05 to 0.5 eV.", "lowest_structure_in_r²SCAN+rVV10": "Back bonds broken in the cell, besides those of the atoms that were exchanged: 0. Added atoms that lie beneath a neighbour: 0. Added atoms that lie within the surface, under atoms that they aren't bonded to: 1. Atoms other than H, N, O, S and halogens that lie over 1.2 Å from the starting places that they best match: 1 Si (up to 1.5 Å).", "reaction_energies_eV (negative is downhill)": [{"reaction": "O(surface) + 2 HF(g) → 2 F(surface) + H₂O(g)", "mean_from_the_starting_surface": {"r²SCAN+rVV10": -1.36, "RPBE": -1.25, "rev-vdW-DF2": -1.24, "HSE06": -1.25}, "methods_on_its_sign": "they agree"}, {"reaction": "O(surface) + F₂(g) → 2 F(surface) + 1/2 O₂(g)", "mean_from_the_starting_surface": {"r²SCAN+rVV10": -4.5, "RPBE": -4.28, "rev-vdW-DF2": -4.24, "HSE06": -4.44}, "methods_on_its_sign": "they agree"}], "taking_off_an_atom": {"about": "The energy to take one atom of the surface into the gas, alone or with ligands from within 5 Å. PET-MAD-S ranked up to 12 unlike atoms that have enough within that reach, mostly with only their own and the nearest others, and DFT relaxed what the easiest of those left behind. That had no further search, so each value is an upper bound on its reaction's energy in this cell. A lone atom was taken from a modified site. Bonds and moves are net changes, since a like atom can drop into the hole. Only these products were tried.", "from_this_surface": [{"leaves_as": "SiF₄(g)", "its_unpaired_electrons_in_r²SCAN+rVV10": 0, "energy_eV": {"r²SCAN+rVV10": 3.93, "RPBE": 3.35, "rev-vdW-DF2": 3.54, "HSE06": 3.85}, "methods_on_the_sign": "they agree", "bonds_cut": {"Si–O": 2, "Si–F": 2}, "net_bonds_gained_by_the_rest": {"Si–O": 2}, "its_ligands": "It had 2 of its 4 ligands, and took 2 from other atoms.", "atoms_tried": 5, "largest_move_of_the_rest_Å": 1.76}]}, "the_modified_layer": {"about": "All in r²SCAN+rVV10, as means over each group. For the surface's own atoms, two numbers are the values before and after the modification. Bonds are judged by distance. A back bond joins two of the starting surface's atoms, other than H and terminal groups, and counts as broken once it's 25% longer or another atom has gone into it. ICOHP (more negative for a stronger covalent bond, and not a bond energy) and the bond order ICOBI come from our DFT code's own, still provisional projection, and compare only between bonds of the same elements. Bader's charges are left out where their basins are in doubt. Löwdin's depend on the projection, and show only trends.", "added_atoms": [{"atoms": "2 F, bonded to 1 Si", "height_over_those_Å": 0.16, "Bader_charge_e": -0.86, "Löwdin_charge_e": -0.47, "F–Si": {"length_Å": 1.57, "ICOHP_eV": -9.12, "ICOBI": 0.68}}], "lowest_and_highest_added_atom_over_the_starting_top_Å": [-2.44, -1.7], "mean_distance_to_the_nearest_like_added_atom_Å": {"F": 5.18}, "the_surface's_atoms": [{"atoms": "2 Si, bonded to 1 F of the added atoms", "rise_Å": -0.08, "Bader_charge_e": [3.37, 3.38], "change_of_Löwdin_charge_e": 0.07, "back_bonds_an_atom": {"before": 3.0, "kept": 2.0, "lost_in_the_exchange": 1.0}, "kept_back_bonds": {"to": "O", "length_Å": [1.618, 1.603], "ICOHP_eV": [-8.97, -9.14], "ICOBI": [0.751, 0.767]}}], "broken_back_bonds_in_the_cell": 0}, "levels_eV": {"about": "The edges are the highest filled and lowest empty levels on the mesh, from the vacuum over the top face. The whole slab's are often states of its untreated back, so the upper half's take only levels with a third or more of their weight above about the starting slab's middle, and can jump by 1 eV or more as a level crosses that share. They are a thin slab's, which may be surface states, and aren't the bulk's ionisation energy or electron affinity.", "edges": {"r²SCAN+rVV10": {"before": {"whole_slab": [-9.01, -2.43], "upper_half": [-9.15, -2.43]}, "after": {"whole_slab": [-9.01, -2.43], "upper_half": [-9.23, -2.43]}}, "HSE06": {"before": {"whole_slab": [-9.98, -2.27], "upper_half": [-10.05, -1.92]}, "after": {"whole_slab": [-9.99, -2.26], "upper_half": [-10.14, -1.92]}}}, "rise_of_the_vacuum_level_over_the_held_atoms'_potential": {"r²SCAN+rVV10": -0.01, "RPBE": -0.01, "rev-vdW-DF2": -0.01, "HSE06": -0.01}}, "other_structures": {"others_that_r²SCAN+rVV10_relaxed_to_within_0.01_to_0.2_eV_a_cell": 0, "some_with_other_sites_or_bonds (which needn't be the next lowest)": [{"r²SCAN+rVV10_energy_above_this_one_eV_a_cell": 0.47, "added_atoms": "2 F bonded to 1 Si. Broken bonds of the surface's own: 2. New ones: 2."}]}, "structure": {"about": "Relaxed in r²SCAN+rVV10, in Cartesian Å, and without its 45 deepest atoms.", "cell": [[12.048, 0.0, 0.0], [-0.184, 12.041, 0.0], [0.0, 0.0, 30.0]], "added": ["F 8.77 0.93 11.01", "F 4.32 3.47 10.27"], "others": ["F 2.42 6.57 12.67", "F 10.35 9.50 12.06", "O 0.38 7.96 11.94", "F 6.29 3.12 11.83", "F 11.19 1.17 11.72", "Si 1.81 7.38 11.48", "F 5.36 8.43 11.37", "Si 11.15 8.52 11.13", "O 2.79 8.61 11.12", "O 4.35 10.74 10.76", "O 10.15 7.32 10.71", "Si 4.20 9.15 10.59", "F 10.20 4.73 10.53", "Si 10.26 0.89 10.50", "Si 5.69 2.71 10.45", "O 5.44 1.13 10.41", "O 1.61 6.38 10.24", "O 10.38 11.50 9.87", "O 11.68 9.28 9.80", "Si 10.13 6.06 9.70", "Si 4.58 11.91 9.67", "O 10.50 2.03 9.40", "O 6.68 3.17 9.27", "O 3.34 0.34 9.08", "O 4.33 8.85 9.01", "Si 11.40 10.63 8.96", "O 8.70 6.01 8.93", "Si 1.03 6.02 8.78", "O 11.45 6.13 8.76", "O 0.72 11.41 8.70", "O 6.65 7.80 8.47", "O 5.54 11.38 8.47", "O 1.50 4.52 8.39", "O 7.71 0.94 8.22", "Si 2.05 0.35 8.13", "O 8.08 10.44 8.11", "O 1.48 1.86 8.06", "Si 7.40 2.51 7.99", "Si 7.99 7.06 7.92", "Si 10.24 2.43 7.86", "Si 5.22 8.21 7.83", "O 8.83 3.22 7.74", "Si 6.97 11.55 7.72", "O 1.68 7.06 7.71", "O 9.19 8.11 7.69", "O 10.67 10.25 7.56", "Si 1.02 3.28 7.46", "O 11.45 3.37 7.36", "O 4.38 6.91 7.34"]}, "run_times": ["r²SCAN+rVV10 relaxation of the starting surface in our DFT code, with other functionals' single points, 2 runs (95 atoms): 427 to 536 s each on 16 vCPUs (AMD EPYC).", "r²SCAN+rVV10 relaxations of a gas in our DFT code, with other functionals' single points, 5 runs (2 to 5 atoms): 69 to 1,851 s each on 8 vCPUs (AMD EPYC).", "relaxations with the treatment undone, on the learned potential PET-MAD-S (1.6): 140 s on 16 vCPUs (AMD EPYC).", "HSE06 single points in our DFT code, from r²SCAN+rVV10's states, 2 runs (95 to 96 atoms): 1,355 to 1,675 s each on 32 vCPUs (AMD EPYC 9755, Intel Xeon).", "basin hopping on the learned potentials PET-MAD-XS and PET-MAD-S (1.6), 3 runs (96 atoms): 1,100 to 1,539 s each on 16 vCPUs (AMD EPYC, Intel Xeon).", "r²SCAN+rVV10 relaxations of a coverage's candidates in our DFT code, with other functionals' single points (96 atoms): 1,002 s on 16 vCPUs (AMD EPYC).", "r²SCAN+rVV10 relaxations of the surfaces that products leave behind, in our DFT code, with other functionals' single points (91 atoms): 548 s on 16 vCPUs (Intel Xeon)."]}